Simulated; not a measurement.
{"formula": "Ba6ZnIn3", "space_group": "P2_1/m", "property": "orbital make-up of the electronic states", "method": {"name": "r²SCAN, with Löwdin's projections of the states", "program": "our DFT code", "known_error": "In our tests on 61 crystals, our DFT code and VASP agreed within 0.05 eV on a centre and 1 point on a share nine times in ten, but another choice of orbitals often changes a share by 10 to 60% of itself, and typically moves a centre by 0.1 eV, or by 0.3 for an early metal's d and 0.7 for a metal's p."}, "notes": ["Our DFT code projects the states on free atoms' orbitals, made orthogonal by Löwdin's method, and our own script averages over energy, so counts and shares are approximate.", "A shell's centre is the mean energy of the middle 80% of its filled states, over all its element's atoms, and its marks are the means around their 10% and 90% points. Its count includes its share of the bonds, so a formally empty shell has one too.", "In our tests against measurement (in arXiv:1505.05245 and arXiv:2007.11150), r²SCAN put the d states of Zn and Cd 1.6 to 3.2 eV too high.", "Energies are from the Fermi level, and states are counted down to −17 eV. A shell may have gaps between its marks, so its centre is a mean and needn't be a level. Weight in a distant band can pull a mark far out, and the centre too.", "Densities of states are of both spins, and are converged to about 5%, except beside narrow peaks and in dips. Those at the Fermi level are averaged over about 0.1 eV, so beside a steep edge they take in its tail.", "The rest of the states lies in shells that aren't named, such as most elements' outer s, or in no orbital, as between the atoms. Most metals' empty p shells aren't projected on, so their neighbours' counts and shares take in part of that weight.", "The empty d shell of Ba is projected on for the shares, and not for the counts.", "The d shell of Ba is wide enough to take in part of the neighbours' states, so its weight at the Fermi level can be too high.", "These states are calculated without spin–orbit coupling, which would split Ba 5p and In 5p."], "caution": "The crystal's structure or ground state is in some doubt; see the notes after the results.", "structure": {"cell": {"a": 10.496, "b": 5.946, "c": 13.973, "beta": 112.89}, "sites": [["Ba", "2e", 0.0246, 0.25, 0.4214], ["Ba", "2e", 0.2549, 0.25, 0.9929], ["Ba", "2e", 0.3656, 0.25, 0.3606], ["Ba", "2e", 0.3777, 0.25, 0.6475], ["Ba", "2e", 0.6576, 0.25, 0.1739], ["Ba", "2e", 0.8317, 0.25, 0.8465], ["Zn", "2e", 0.5406, 0.25, 0.9096], ["In", "2e", 0.061, 0.25, 0.7161], ["In", "2e", 0.7398, 0.25, 0.5315], ["In", "2e", 0.9812, 0.25, 0.1454]], "relaxed_in": "r²SCAN", "starting_structure": "a calculated one from the Alexandria database"}, "values": {"filled_shells": {"Ba 5p": {"electrons_per_atom": 6.0, "centre_eV": -14.4, "lower_mark_eV": -14.8, "upper_mark_eV": -14.1}, "Zn 3d": {"electrons_per_atom": 10.0, "centre_eV": -7.21, "lower_mark_eV": -7.3, "upper_mark_eV": -7.2}, "In 5s": {"electrons_per_atom": 1.6, "centre_eV": -4.97, "lower_mark_eV": -6.0, "upper_mark_eV": -3.5}, "In 5p": {"electrons_per_atom": 3.0, "centre_eV": -1.04, "lower_mark_eV": -4.5, "upper_mark_eV": -0.3}}, "states_at_the_fermi_level_per_eV_per_atom": 0.57, "mean_states_per_eV_per_atom_in_ranges_from_the_fermi_level": {"−1.5 to 0 eV": 0.86, "−0.3 to 0 eV": 0.67, "0 to 0.3 eV": 0.69, "0 to 1.5 eV": 0.97}, "shares_at_the_fermi_level_percent": {"Ba 5d": 59, "In 5p": 22, "In 5s": 2, "the rest": 16}, "states_at_the_fermi_level_per_eV_per_atom_of_its_element": {"Ba 5d": 0.56, "Zn 3d": 0.004, "In 5s": 0.034, "In 5p": 0.42}}, "ground_state": {"method": "r²SCAN", "program": "our DFT code", "energy_above_hull_meV_per_atom": 47, "magnetic_order": "ferromagnetic", "kind_of_order_is_decided_in_this_method": false}, "notes_on_the_results": {"notes": ["Within 1.5 eV of the Fermi level the density of states, per eV and atom and averaged over about 0.1 eV, is highest (1.28) at +1.35 eV. Within 1.5 eV of the Fermi level it is lowest (0.56) at +0.05 eV.", "The remaining notes are on the crystal's structure and ground state.", "The magnetic order is undecided, since the lowest states are too close to rank with confidence. DFT often gives a metal weak moments that the real one lacks, so this one's may not be real."]}, "run_times": {"this_property": ["Our DFT code, r²SCAN single point with density of states, 8 runs (20 atoms, 385-point k-mesh for the density of states, spin-polarised): from 3.6 min (72 k-points) to 22 min (270 k-points) on 16 vCPUs, summing to 95 min.", "Of these, the runs added for the analysis of the shells (methods run: r²SCAN) used 13 vCPU-hours.", "Of these, the runs added for the analysis of the Fermi level (methods run: r²SCAN) used 13 vCPU-hours.", "A calculation may also rest on runs that weren't added for it."]}}